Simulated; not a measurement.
{"formula": "Ce2CmO6", "space_group": "P-3m1", "property": "relaxed structure and formation energy", "method": {"name": "r²SCAN", "program": "dft", "known_error": "On compounds of Pa to Cm in our tests, with or without rVV10, it missed over 50 measured formation enthalpies by 0.07 to 0.08 eV per atom and 147 volumes by 2.2% on average."}, "notes": ["DFT took every step of the relaxation. No distortion of lower symmetry was looked for, except any that an order of spins or orbitals brings, so the crystal may be unstable against one.", "The values with spin–orbit coupling rest on a further run, with no atom moved and the spins started along c. All the others leave it out. With Pa to Cm we haven't tested the coupling's effect on the formation energy against measurement, and it can differ much between functionals and between programs.", "The hull is built from a list of measured and predicted phases of these elements, in the same method. Most of those were relaxed by a learned potential and then loosely by DFT, which in a few left the potential's cell as it was.", "In our tests the cohesive energies of Th to Cm missed by up to 1 eV per atom.", "The density takes Cm's mass number as 247.", "The states at the Fermi level are averaged over about 0.1 eV.", "A label such as O1 counts that element's sites, in the structure's order.", "The formation energy is relative to fcc Ce, antiferromagnetic distorted double hcp Cm and O₂ molecules.", "Nearly all the compounds of Cm from which the hull is built are copies of like elements' compounds, so a missing competing phase is likelier than usual.", "r²SCAN leaves the 4f electron of trivalent Ce at the Fermi level, which can make an insulator a metal. A partly filled 4f shell has several states in r²SCAN, and a calculation can end in one that is up to 0.1 eV per atom above the lowest.", "Curium has no stable isotope, so this crystal is radioactive.", "Without a U, r²SCAN can turn an insulating oxide or halide with moments into a metal.", "r²SCAN can choose the wrong magnetic order in a metal."], "caution": "Some of these results are doubtful; see the notes after them.", "structure": {"cell": {"a": 3.835, "c": 9.417}, "sites": [["Ce", "2d", "1/3", "2/3", 0.3329], ["Cm", "1a", 0, 0, 0], ["O", "2c", 0, 0, 0.2493], ["O", "2d", "1/3", "2/3", 0.0812], ["O", "2d", "1/3", "2/3", 0.5834]], "relaxed_in": "r²SCAN", "before_relaxation": {"source": "a guess, made by putting other elements into another crystal's structure, with its cell estimated from like compounds, by learned potentials and a fit to DFT's volumes", "space_group": "P-3m1", "cell": {"a": 3.842, "c": 9.41}, "sites": [["Ce", "2d", "1/3", "2/3", 0.3326], ["Cm", "1a", 0, 0, 0], ["O", "2c", 0, 0, 0.246], ["O", "2d", "1/3", "2/3", 0.079], ["O", "2d", "1/3", "2/3", 0.5837]]}}, "values": {"formation_energy_eV_per_atom": -3.481, "energy_above_hull_meV_per_atom": 6, "cohesive_energy_eV_per_atom": 6.68, "band_gap_eV": 0.0, "states_at_fermi_level_per_eV_per_atom": 0.19, "unenhanced_sommerfeld_coefficient_mJ_per_K2_per_mol_of_atoms": 0.44, "density_g_per_cm3": 8.63, "volume_Å3_per_atom": 13.33, "magnetic_order": "ferromagnetic", "kind_of_order_is_decided_in_this_method": false, "net_moment_μB_per_formula_unit": 6.0, "formation_energy_with_spin_orbit_eV_per_atom": -3.505, "band_gap_with_spin_orbit_eV": 0.0, "states_at_fermi_level_with_spin_orbit_per_eV_per_atom": 0.18, "dimensions_of_bonding": 3, "is_polar": false, "nearest_neighbours_Å": {"Cm–O": 2.34, "Ce–O": 2.35}, "neighbours": {"Ce": "8 O (6 at 2.35, 1 at 2.36 and 1 at 2.37 Å) [CeO₈ cube]", "Cm": "8 O (6 at 2.34 and 2 at 2.35 Å) [CmO₈ cube]", "O1": "1 Cm at 2.35 Å and 3 Ce at 2.35 Å", "O2": "3 Cm at 2.34 Å and 1 Ce at 2.37 Å", "O3": "4 Ce (3 at 2.35 and 1 at 2.36 Å)"}, "shortest_distances_of_other_pairs_Å": {"Ce–Ce": 3.84, "Cm–Cm": 3.84, "Ce–Cm": 3.84}, "lowest_mixture_of_other_formulas": [{"formula": "CeO2", "space_group": "Fm-3m", "share_of_atoms": 0.667, "formation_energy_eV_per_atom": -3.718, "structure_is_from": "the Materials Project"}, {"formula": "CmO2", "space_group": "Fm-3m", "share_of_atoms": 0.333, "formation_energy_eV_per_atom": -3.026}], "energy_above_that_mixture_meV_per_atom": 6}, "notes_on_the_results": {"notes": ["Through its 8 O, Ce shares edges with 9 Ce and 3 Cm. Through its 8 O, Cm shares edges with 6 Ce and 6 Cm.", "Another structure of this formula, one built by analogy in space group Immm, lies 2 meV per atom below the crystal, which counts as a tie, and has nearly the same volume.", "The relaxed crystal is itself among the listed phases, one built by analogy with a form of Ce₂ThO₆.", "The magnetic order is undecided, since the lowest states are too close to rank with confidence.", "It has no gap, as the valence and conduction bands overlap, by at least 0.28 eV.", "With spin–orbit coupling it has no gap, as the valence and conduction bands, of both spins together, touch. Without it there is none, as they overlap by at least 0.28 eV."]}, "run_times": {"relaxation_and_ground_state": ["r²SCAN single point, 5 runs (spin-polarised): from 21 s (9 atoms, 72 k-points) to 65 s (18 atoms, 144 k-points, light settings) on 4 vCPUs (Intel Xeon), summing to 3.9 min.", "r²SCAN single point, 8 runs (spin-polarised): from 35 s (9 atoms, 1,152 k-points) to 10 min (36 atoms, 288 k-points) on 16 vCPUs (Intel Xeon), summing to 18 min.", "r²SCAN relaxation, 2 runs (spin-polarised): 60 s (9 atoms, 400 k-points, 6 steps) and 4.6 min (36 atoms, 48 k-points, 8 steps) on 16 vCPUs (Intel Xeon).", "r²SCAN single point with band energies, 5 runs (9 atoms, 1,152 k-points, spin-polarised): from 41 s (bands at 235 k-points) to 84 s (bands at 640 k-points) on 16 vCPUs, summing to 4.7 min.", "r²SCAN single point with density of states (9 atoms, 144 k-points, 1,152-point k-mesh for the density of states, spin-polarised): 15 s on 16 vCPUs (Intel Xeon).", "r²SCAN+SOC single point with density of states (9 atoms, 144 k-points, 1,152-point k-mesh for the density of states): 88 s on 16 vCPUs (Intel Xeon).", "r²SCAN+SOC single point with band energies (9 atoms, 144 k-points, bands at 18 k-points): 40 s on 16 vCPUs (Intel Xeon).", "Together these used 8.3 vCPU-hours."]}}